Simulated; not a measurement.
{"material": "amorphous SiO₂/largely crystalline HfO₂ with an oxide layer of 50% Li and 50% Mg", "family": "dipole layers between amorphous silica and largely crystalline hafnia", "design": {"dopant": "Li", "codopant": "Mg", "share": 50}, "added_cations_1e14_per_cm2": {"Li": 3.63, "Mg": 3.63}, "method": "Learned potentials made this structure. NEP89 quenched the two films, and PET-MAD relaxed them, and then, with every mass set to 25 u, melted the middle of the stack at 5000 K, held it at 3200 K for 4.5 ps, cooled it to 1400 K in 9 ps and then to 100 K, and relaxed it. r²SCAN at 500 eV (PAW, Γ point, dipole correction) then relaxed it for up to 12 steps, towards 0.12 eV/Å. Atoms tagged 0 stayed where the potentials put them, and those tagged 2 moved as one body. The undoped stacks' and crystalline oxides' values were calculated beforehand in the DFT code, with the same PAW files. A threshold shift is the vacuum step of a blank, which is the same stack with a layer of HfO₂, less this stack's.", "check_against_measurements": "This method missed its check: for six elements, differences between mean shifts were 0.32 V off, where 0.25 was allowed and predicting no change gives 0.44. That supports a large change's direction, and not its size. The other quantities are unchecked. No measured shift was compared for Li.", "limits": "There is no silicon channel, gate metal or fixed charge, and the layer was put at the interface by hand. The potentials have no explicit long-range electrostatics. PET-MAD's energies favour large dipoles more than r²SCAN's do, so it probably exaggerates differences between layers. The slab's free faces can set its gap. The melt's height is fixed by an assumed volume for each oxide, which the added thickness mostly repeats.", "note": "This is one small glass. Its step scatters from glass to glass by 0.6 to 1.2 V, depending on the layer, so only the mean of many is a prediction. A state's shares are as the DFT code divides it among the atoms, and another division would give other shares.", "zero_of_the_shifts": "The blank only adds HfO₂ to HfO₂, which should shift nothing, yet its vacuum step lies 0.26 ± 0.05 V from that of the stack with no layer, for an unknown cause. So the zero of these shifts is unsure by about that much, and those from the blank were mostly more negative than the measured ones.", "threshold_shift_of_all_cells_V": {"mean": -0.678, "standard_error": 0.085, "cells": 128, "mean_from_the_stack_with_no_layer": -0.414}, "r2SCAN": {"vacuum_step_hafnia_less_silica_eV": -1.034, "slab_gap_eV": 4.095, "highest_filled_state_shares": {"O": 0.94, "Si": 0.04, "Hf": 0.0, "Mg": 0.0, "Li": 0.02}, "lowest_empty_state_shares": {"O": 0.52, "Si": 0.04, "Hf": 0.18, "Mg": 0.22, "Li": 0.04}, "threshold_shift_V": -0.196, "largest_force_left_eV_per_angstrom": 0.078, "dopants": {"Li": {"effective_coordination_number": 2.83, "oxygen_bond_angstrom": 1.967, "share_of_its_oxygens_on_Si": 0.75, "share_of_its_oxygens_on_Hf": 0.38}, "Mg": {"effective_coordination_number": 3.59, "oxygen_bond_angstrom": 1.998, "share_of_its_oxygens_on_Si": 0.45, "share_of_its_oxygens_on_Hf": 0.64}}, "Si_O_Si_bridges": 43, "oxygens_on_one_Si": 10, "O_O_bonds": 0}, "structure_from_the_learned_potentials": {"cell_angstrom": [10.5, 10.5, 28.0], "elements": "O Si O O Si Si O O O O O Si O Si O Si O O Si O O O O Si Si O Si O Si O Si O O O Si Si O O Si O O O Si O Si O Si Si Si O O O Si Si O O O Si O O O O O O O Si O O O O O O O O O Hf Hf O O O O O O O O Hf O O O O O O O Hf O O O O O O Hf Hf O O O O Hf O Hf Hf O O O Hf Hf O O O O Hf O O O Hf O Hf O O O Hf Hf Hf O Hf O Hf O Hf Hf Hf Hf O O Hf O Mg Li Li Mg Mg Li O O Mg Li O O O", "tags": "10000011001001100010110110111100101010111001000100110000111000100000101021221112222212211222121221111221111112211112122111212222222222111122111111111111111111", "positions_angstrom": [[8.36, 9.326, 9.811], [5.124, 1.172, 6.419], [5.323, 3.706, 8.757], [8.865, 1.651, 6.122], [7.66, 2.62, 6.641], [10.136, 1.412, 7.092], [5.826, 1.413, 12.878], [2.752, 0.447, 10.848], [8.237, 4.099, 6.389], [4.528, 6.225, 8.763], [0.525, 10.445, 12.605], [8.641, 9.618, 8.249], [7.549, 8.554, 5.398], [1.642, 2.903, 13.992], [2.394, 3.143, 12.48], [0.167, 6.698, 8.783], [8.772, 8.165, 7.547], [3.753, 8.69, 9.224], [2.68, 9.86, 9.575], [9.89, 0.076, 7.971], [8.843, 3.265, 10.46], [1.923, 1.556, 14.894], [0.75, 8.021, 7.987], [1.109, 0.158, 11.152], [0.118, 6.268, 11.79], [2.434, 0.303, 8.283], [7.141, 8.707, 10.754], [7.806, 8.05, 12.039], [2.087, 4.145, 11.232], [3.424, 4.413, 10.312], [5.025, 7.752, 8.808], [9.002, 6.321, 5.579], [6.262, 1.894, 10.475], [10.246, 2.674, 8.121], [6.6, 2.489, 13.789], [6.013, 2.256, 8.954], [5.556, 3.733, 13.978], [3.163, 4.462, 7.36], [10.231, 2.686, 9.779], [1.587, 5.581, 11.868], [8.19, 0.595, 12.027], [3.552, 1.296, 6.039], [1.809, 5.321, 7.058], [9.404, 5.196, 12.079], [9.44, 5.14, 6.607], [1.423, 5.681, 8.611], [2.34, 0.419, 6.673], [8.229, 4.097, 11.712], [8.935, 7.883, 5.939], [7.305, 10.165, 7.525], [1.232, 9.315, 10.175], [6.943, 5.094, 11.757], [4.047, 4.688, 8.752], [1.264, 8.144, 6.438], [5.156, 1.198, 8.057], [0.493, 4.634, 6.337], [6.234, 7.7, 9.865], [6.672, 0.785, 11.633], [0.122, 1.269, 10.437], [9.471, 5.82, 8.085], [0.996, 1.225, 6.267], [10.416, 8.448, 5.534], [7.963, 3.149, 13.029], [2.024, 6.709, 6.191], [6.22, 2.295, 5.929], [6.49, 9.203, 6.476], [7.465, 2.416, 8.245], [5.609, 8.139, 7.332], [10.339, 6.918, 10.336], [2.268, 9.375, 6.151], [0.904, 3.676, 10.263], [5.518, 10.246, 5.742], [4.565, 5.155, 22.552], [0.419, 5.12, 18.999], [7.049, 10.404, 20.785], [8.524, 3.405, 22.172], [10.089, 7.406, 15.038], [5.833, 8.672, 18.9], [2.808, 0.149, 17.456], [1.799, 3.401, 20.786], [4.567, 8.653, 22.549], [7.046, 3.406, 20.789], [9.772, 3.413, 20.584], [4.567, 1.654, 22.549], [2.352, 4.054, 14.919], [5.934, 5.155, 21.079], [4.524, 10.406, 20.592], [8.35, 1.871, 18.673], [8.528, 5.499, 18.225], [1.799, 6.901, 20.788], [2.125, 1.649, 22.599], [9.819, 1.656, 22.538], [4.263, 6.002, 13.971], [0.686, 5.152, 21.071], [7.257, 1.822, 15.059], [7.379, 8.656, 22.6], [2.124, 5.149, 22.601], [2.731, 2.914, 17.94], [0.618, 8.705, 18.93], [0.383, 7.096, 16.842], [6.963, 1.818, 17.068], [0.689, 8.65, 21.069], [4.521, 6.907, 20.594], [5.681, 5.118, 19.011], [0.345, 10.431, 16.877], [8.017, 3.572, 16.759], [4.469, 3.531, 18.418], [0.029, 3.151, 16.695], [1.672, 8.874, 17.143], [0.689, 1.651, 21.068], [7.38, 1.654, 22.599], [1.541, 8.476, 15.109], [5.731, 10.338, 16.833], [9.541, 0.084, 18.452], [1.475, 1.759, 16.991], [2.125, 8.652, 22.6], [3.908, 5.426, 17.174], [7.048, 6.904, 20.79], [1.802, 10.402, 20.783], [9.496, 3.597, 18.371], [8.2, 0.183, 16.933], [0.067, 3.022, 13.739], [9.818, 5.157, 22.545], [7.251, 8.888, 16.906], [9.819, 8.653, 22.54], [8.525, 6.903, 22.173], [4.519, 3.41, 20.594], [9.772, 6.905, 20.584], [7.377, 5.154, 22.602], [3.27, 3.4, 22.178], [8.525, 10.403, 22.17], [5.936, 1.654, 21.078], [9.775, 10.405, 20.584], [3.272, 10.4, 22.176], [5.467, 1.664, 18.79], [4.167, 4.571, 15.368], [0.428, 1.634, 18.883], [4.905, 6.85, 18.286], [3.271, 6.9, 22.178], [5.937, 8.655, 21.078], [9.889, 6.854, 18.57], [5.297, 3.204, 16.616], [8.6, 8.568, 18.335], [4.517, 10.225, 18.383], [6.299, 6.998, 16.813], [5.149, 5.003, 12.517], [9.656, 1.507, 12.749], [2.863, 7.257, 14.241], [9.298, 3.592, 15.121], [7.554, 5.476, 16.567], [1.425, 10.289, 14.232], [8.808, 5.732, 14.898], [6.063, 9.878, 11.103], [8.049, 6.446, 13.022], [9.188, 9.518, 12.295], [8.494, 8.429, 15.351], [10.388, 7.292, 13.011], [3.463, 8.264, 17.919]]}, "structure_after_r2SCAN": {"cell_angstrom": [10.5, 10.5, 28.0], "elements": "O Si O O Si Si O O O O O Si O Si O Si O O Si O O O O Si Si O Si O Si O Si O O O Si Si O O Si O O O Si O Si O Si Si Si O O O Si Si O O O Si O O O O O O O Si O O O O O O O O O Hf Hf O O O O O O O O Hf O O O O O O O Hf O O O O O O Hf Hf O O O O Hf O Hf Hf O O O Hf Hf O O O O Hf O O O Hf O Hf O O O Hf Hf Hf O Hf O Hf O Hf Hf Hf Hf O O Hf O Mg Li Li Mg Mg Li O O Mg Li O O O", "tags": "10000011001001100010110110111100101010111001000100110000111000100000101021221112222212211222121221111221111112211112122111212222222222111122111111111111111111", "positions_angstrom": [[8.336, 9.36, 9.806], [5.124, 1.172, 6.419], [5.323, 3.706, 8.757], [8.865, 1.651, 6.122], [7.66, 2.62, 6.641], [10.136, 1.412, 7.092], [5.939, 1.508, 12.938], [2.765, 0.465, 10.84], [8.237, 4.099, 6.389], [4.528, 6.225, 8.763], [0.544, 10.559, 12.619], [8.641, 9.618, 8.249], [7.549, 8.554, 5.398], [1.834, 3.098, 13.905], [2.544, 3.22, 12.397], [0.167, 6.698, 8.783], [8.772, 8.165, 7.547], [3.753, 8.69, 9.224], [2.678, 9.867, 9.582], [9.89, 0.076, 7.971], [8.918, 3.432, 10.346], [2.188, 1.775, 14.782], [0.75, 8.021, 7.987], [1.116, 0.21, 11.152], [0.223, 6.362, 11.744], [2.434, 0.303, 8.283], [7.146, 8.759, 10.781], [7.848, 8.132, 12.062], [2.147, 4.198, 11.18], [3.479, 4.456, 10.287], [5.025, 7.752, 8.808], [9.002, 6.321, 5.579], [6.262, 1.901, 10.475], [10.246, 2.674, 8.121], [6.745, 2.681, 13.702], [6.013, 2.256, 8.954], [5.684, 3.92, 13.822], [3.163, 4.462, 7.36], [10.278, 2.733, 9.76], [1.674, 5.652, 11.773], [8.248, 0.673, 12.003], [3.552, 1.296, 6.039], [1.809, 5.321, 7.058], [9.522, 5.302, 12.084], [9.44, 5.14, 6.607], [1.423, 5.681, 8.611], [2.34, 0.419, 6.673], [8.325, 4.274, 11.594], [8.935, 7.883, 5.939], [7.305, 10.165, 7.525], [1.226, 9.348, 10.193], [7.068, 5.285, 11.626], [4.047, 4.688, 8.752], [1.264, 8.144, 6.438], [5.156, 1.198, 8.057], [0.493, 4.634, 6.337], [6.204, 7.759, 9.903], [6.716, 0.848, 11.666], [0.133, 1.313, 10.42], [9.471, 5.82, 8.085], [0.996, 1.225, 6.267], [10.416, 8.448, 5.534], [8.055, 3.274, 12.843], [2.024, 6.709, 6.191], [6.22, 2.295, 5.929], [6.49, 9.203, 6.476], [7.465, 2.416, 8.245], [5.609, 8.139, 7.332], [10.338, 6.976, 10.308], [2.268, 9.375, 6.151], [0.987, 3.682, 10.222], [5.518, 10.246, 5.742], [5.0, 5.514, 22.368], [0.831, 5.467, 18.819], [7.484, 10.763, 20.6], [8.959, 3.764, 21.987], [10.422, 7.673, 14.905], [6.238, 9.026, 18.716], [3.178, 0.484, 17.295], [2.235, 3.76, 20.601], [5.002, 9.012, 22.364], [7.482, 3.765, 20.604], [10.207, 3.772, 20.4], [5.003, 2.013, 22.365], [2.575, 4.291, 14.762], [6.37, 5.514, 20.895], [4.96, 10.766, 20.408], [8.764, 2.174, 18.555], [8.92, 5.833, 18.094], [2.235, 7.26, 20.604], [2.56, 2.008, 22.415], [10.254, 2.016, 22.353], [4.523, 6.263, 13.87], [1.121, 5.511, 20.886], [7.531, 2.154, 14.965], [7.814, 9.015, 22.416], [2.559, 5.508, 22.416], [3.145, 3.286, 17.69], [1.024, 9.038, 18.748], [0.778, 7.402, 16.678], [7.332, 2.136, 16.976], [1.124, 9.01, 20.884], [4.956, 7.266, 20.409], [6.104, 5.487, 18.813], [0.714, 10.744, 16.704], [8.376, 3.873, 16.689], [4.86, 3.907, 18.256], [0.394, 3.472, 16.557], [2.047, 9.202, 16.955], [1.125, 2.01, 20.883], [7.815, 2.013, 22.414], [1.871, 8.777, 14.929], [6.096, 10.67, 16.665], [9.937, 0.402, 18.282], [1.852, 2.084, 16.856], [2.56, 9.012, 22.415], [4.252, 5.778, 17.033], [7.484, 7.263, 20.605], [2.237, 10.761, 20.598], [9.894, 3.928, 18.236], [8.577, 0.519, 16.781], [0.25, 3.201, 13.669], [10.253, 5.516, 22.36], [7.628, 9.232, 16.744], [10.255, 9.012, 22.356], [8.96, 7.262, 21.988], [4.955, 3.769, 20.41], [10.207, 7.264, 20.399], [7.813, 5.513, 22.418], [3.705, 3.759, 21.994], [8.961, 10.762, 21.985], [6.372, 2.013, 20.893], [10.21, 10.764, 20.399], [3.707, 10.76, 21.991], [5.86, 2.022, 18.614], [4.386, 4.835, 15.245], [0.852, 1.967, 18.718], [5.282, 7.209, 18.109], [3.707, 7.26, 21.994], [6.373, 9.014, 20.893], [10.286, 7.183, 18.395], [5.694, 3.606, 16.468], [8.995, 8.899, 18.152], [4.888, 10.56, 18.204], [6.668, 7.354, 16.639], [5.294, 5.224, 12.385], [9.68, 1.658, 12.775], [3.298, 7.728, 14.066], [9.582, 3.898, 15.061], [7.823, 5.743, 16.524], [1.559, 10.564, 14.176], [9.082, 5.999, 14.855], [6.083, 9.925, 11.197], [8.209, 6.575, 13.06], [9.197, 9.622, 12.427], [8.873, 8.759, 15.182], [10.579, 7.457, 12.898], [3.86, 8.63, 17.729]]}, "run_times": ["melt and quench of 2 cells with the learned potential PET-MAD, 64 runs (158 atoms): 2,810 to 4,881 s each on 4 vCPUs (AMD EPYC, Intel Xeon).", "r²SCAN relaxation, 128 runs (158 atoms): 86 to 916 s each on 16 vCPUs (AMD EPYC, Intel Xeon).", "HSE06 single point, 4 runs (158 atoms): 367 to 1,049 s each on 16 vCPUs (AMD EPYC, Intel Xeon)."]}